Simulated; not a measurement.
{"formula": "Nd3Sb5O12", "space_group": "I-43m", "property": "effective masses", "method": {"name": "r²SCAN without spin–orbit coupling or phonons, as the bare bands' conductivity masses, averaged over each edge's carriers at 300 K", "program": "Our DFT code and BoltzTraP2 26.3.1"}, "notes": ["The distance to the next band is the least at one k-point, among the states within 0.1 eV of the edge.", "Spin–orbit coupling on its heavy atoms can change the masses markedly.", "Real 4f levels, which are left out, can lie within the gap, and then take the place of a band edge.", "Coordinates of k are in the reciprocal axes of the conventional cell.", "The remaining notes are on the crystal's structure and ground state.", "Nd is calculated as trivalent, with its 4f electrons held in the core, so their moment and levels are left out. Its PAW file is pslibrary's, regenerated with an added f projector that was set by agreement with VASP.", "The gap in r²SCAN is usually too narrow, but the 4f levels that are left out, above all Pr's and Tb's, can really lie inside a wide gap, and make the real one narrower still.", "The ground state's values with spin–orbit coupling are our DFT code's without it, plus the changes that VASP finds in r²SCAN, since our DFT code can't add it with our PAW files that hold 4f electrons in the core."], "caution": "Some of these results are doubtful; see the notes after them.", "structure": {"cell": {"a": 11.048}, "sites": [["Nd", "12d", 0.25, 0.5, 0], ["Sb", "8c", 0.2465, 0.2465, 0.2465], ["Sb", "12e", 0.2803, 0, 0], ["O", "24g", 0.0977, 0.0977, 0.391], ["O", "24g", 0.1383, 0.1383, 0.6658]], "relaxed_in": "r²SCAN", "starting_structure": "a calculated one from the Materials Project"}, "values": {"electron_mass_mₑ": 4.3, "electron_density_of_states_mass_mₑ": 12, "effective_density_of_conduction_states_at_300_K_per_cm3": 1e+21, "conduction_bottom_at": "N", "distance_to_the_next_conduction_band_eV": 0.0, "hole_mass_mₑ": 5.9, "hole_density_of_states_mass_mₑ": 11, "effective_density_of_valence_states_at_300_K_per_cm3": 9.1e+20, "valence_top_at": "near k = (0.27, 0.27, 0.27)", "distance_to_the_next_valence_band_eV": 0.0}, "ground_state": {"method": "r²SCAN", "program": "our DFT code", "energy_above_hull_meV_per_atom": 0, "magnetic_order_without_4f_moments": "none"}, "notes_on_the_results": {"notes": ["The valence band comes within 0.02 eV of its top at N too."], "on_the_method": {"known_error": "We have no test on bands as narrow as its electrons' and holes', whose masses depend strongly on the functional, and whose real carriers often hop as small polarons."}}, "run_times": {"this_property": ["Our DFT code, r²SCAN single point with band energies, 5 runs (40 atoms, 3×3×3 k-mesh): from 20 s (bands at 10 k-points) to 4.3 min (bands at 320 k-points) on 16 vCPUs (AMD EPYC), summing to 12 min.", "Our DFT code, r²SCAN single point with band energies, 2 runs (40 atoms, 3×3×3 k-mesh, bands at 2 k-points): 38 to 43 s each on 4 vCPUs (AMD EPYC).", "BoltzTraP2, band interpolation and Boltzmann transport (40 atoms, 12 bands, 191 irreducible k-points): 8 s on 4 vCPUs (AMD EPYC).", "Together these used 3.2 vCPU-hours."]}}